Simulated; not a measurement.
{"formula": "Cr3(PO4)2", "space_group": "P2_1/c", "property": "orbital make-up of the electronic states", "method": {"name": "r²SCAN+U (U = 1 eV on Cr), with Löwdin's projections of the states", "program": "our DFT code", "known_error": "In our tests on eleven compounds of Cr to Ni, VASP's U, which acts on other orbitals than our DFT code's, gave the d states 1 to 9 points more of the valence edge, in one made the lowest empty state another band's, and moved the d states' centre up by up to 0.4 eV and the anion's p down by up to 0.6 in the five where those were compared, while another choice of orbitals often changes a share by 10 to 60% of itself."}, "notes": ["Our DFT code projects the states on free atoms' orbitals, made orthogonal by Löwdin's method, and our own script averages over energy, so counts and shares are approximate.", "A shell's centre is the mean energy of the middle 80% of its filled states, over all its element's atoms, and its marks are the means around their 10% and 90% points. Its count includes its share of the bonds, so a formally empty shell has one too.", "What a shell has below the lowest energy that is counted, as in the 2s bands of N, O and F, is left out, so its count can be short.", "Energies are from the valence-band top, and states are counted down to −12 eV. A shell may have gaps between its marks, so its centre is a mean and needn't be a level. Weight in a distant band can pull a mark far out, and the centre too.", "The U lowers the filled states of the shell that it acts on and raises the empty ones, so these figures depend on its size.", "The shares of the highest filled and the lowest empty state are means over any states that are degenerate with them. Those within 0.3 eV can differ, since a flatter band nearby can outweigh that state.", "The rest of the states lies in shells that aren't named, such as most elements' outer s, or in no orbital, as between the atoms. Most metals' empty p shells aren't projected on, so their neighbours' counts and shares take in part of that weight.", "The remaining notes are on the crystal's structure and ground state.", "In our tests on oxides, the gap in r²SCAN with a U missed measured ones by 0.5 eV on average, and was about as often too wide as too narrow.", "r²SCAN+U can choose the wrong magnetic order, or give one to a crystal that really has none."], "caution": "The crystal's structure or ground state is in some doubt; see the notes after the results.", "structure": {"cell": {"a": 4.97, "b": 9.514, "c": 8.099, "beta": 126.84}, "sites": [["Cr", "2a", 0, 0, 0], ["Cr", "4e", 0.2042, 0.1217, 0.6505], ["P", "4e", 0.3421, 0.6814, 0.3496], ["O", "4e", 0.0971, 0.5842, 0.1629], ["O", "4e", 0.2171, 0.6696, 0.817], ["O", "4e", 0.3124, 0.1768, 0.1141], ["O", "4e", 0.3835, 0.6154, 0.5397]], "relaxed_in": "r²SCAN+U (U = 1 eV on Cr)", "starting_structure": "a calculated one from the Materials Project"}, "values": {"filled_shells": {"Cr 3d": {"electrons_per_atom": 4.4, "centre_eV": -1.75, "lower_mark_eV": -5.9, "upper_mark_eV": -0.3}, "P 3p": {"electrons_per_atom": 1.1, "centre_eV": -7.82, "lower_mark_eV": -8.7, "upper_mark_eV": -4.8}, "O 2p": {"electrons_per_atom": 5.1, "centre_eV": -5.63, "lower_mark_eV": -8.9, "upper_mark_eV": -3.3}}, "shares_within_0.3_eV_of_the_valence_band_top_percent": {"Cr 3d": 78, "O 2p": 15, "P 3p": 1, "the rest": 7}, "shares_within_0.3_eV_of_the_conduction_band_bottom_percent": {"Cr 3d": 78, "O 2p": 11, "P 3p": 2, "the rest": 10}, "shares_of_the_highest_filled_state_percent": {"Cr 3d": 75, "O 2p": 18, "P 3p": 1, "the rest": 7}, "shares_of_the_lowest_empty_state_percent": {"Cr 3d": 78, "O 2p": 10, "P 3p": 2, "the rest": 10}}, "ground_state": {"method": "r²SCAN+U", "program": "our DFT code", "energy_above_hull_meV_per_atom": 41, "magnetic_order": "antiferromagnetic"}, "notes_on_the_results": {"notes": ["The remaining notes are on the crystal's structure and ground state.", "The crystal's relaxation moved far from the starting structure.", "The electrons with a U may settle in several states, and this is the lowest that a search found in this cell."]}, "run_times": {"this_property": ["Our DFT code, r²SCAN+U single point with density of states (52 atoms, 36 k-points, 324-point k-mesh for the density of states, spin-polarised): 9.4 min on 16 vCPUs (AMD EPYC)."]}}